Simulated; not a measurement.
{"formula": "C2H12N2O7P2", "space_group": "P-1", "property": "orbital make-up of the electronic states", "method": {"name": "r²SCAN+rVV10, with Löwdin's projections of the states", "program": "our DFT code", "known_error": "In our tests on 61 crystals, our DFT code and VASP agreed within 0.05 eV on a centre and 1 point on a share nine times in ten, but another choice of orbitals often changes a share by 10 to 60% of itself, and typically moves a centre by 0.1 eV, or by 0.3 for an early metal's d and 0.7 for a metal's p."}, "notes": ["Our DFT code projects the states on free atoms' orbitals, made orthogonal by Löwdin's method, and our own script averages over energy, so counts and shares are approximate.", "A shell's centre is the mean energy of the middle 80% of its filled states, over all its element's atoms, and its marks are the means around their 10% and 90% points. Its count includes its share of the bonds, so a formally empty shell has one too.", "What a shell has below the lowest energy that is counted, as in the 2s bands of N, O and F, is left out, so its count can be short.", "Energies are from the valence-band top, and states are counted down to −12 eV. A shell may have gaps between its marks, so its centre is a mean and needn't be a level. Weight in a distant band can pull a mark far out, and the centre too.", "The shares of the highest filled and the lowest empty state are means over any states that are degenerate with them. Those within 0.3 eV can differ, since a flatter band nearby can outweigh that state.", "The remaining notes are on the crystal's structure and ground state.", "In a crystal of molecules, the gap in r²SCAN+rVV10 was typically 35 to 45% narrower than by G₀W₀ in our tests."], "caution": "Some of these results are doubtful; see the notes after them.", "values": {"filled_shells": {"C 2p": {"electrons_per_atom": 2.9, "centre_eV": -4.37, "lower_mark_eV": -7.9, "upper_mark_eV": -2.3}, "H 1s": {"electrons_per_atom": 0.5, "centre_eV": -5.71, "lower_mark_eV": -9.0, "upper_mark_eV": -2.7}, "P 3p": {"electrons_per_atom": 1.1, "centre_eV": -5.0, "lower_mark_eV": -8.5, "upper_mark_eV": -1.9}, "O 2p": {"electrons_per_atom": 5.0, "centre_eV": -2.5, "lower_mark_eV": -6.9, "upper_mark_eV": -0.3}, "N 2p": {"electrons_per_atom": 4.0, "centre_eV": -6.32, "lower_mark_eV": -8.5, "upper_mark_eV": -2.7}}, "shares_within_0.3_eV_of_the_valence_band_top_percent": {"O 2p": 95, "N 2p": 2, "P 3p": 1, "the rest": 1}, "shares_within_0.3_eV_of_the_conduction_band_bottom_percent": {"H 1s": 41, "C 2p": 5, "O 2p": 3, "N 2p": 1, "the rest": 51}, "shares_of_the_highest_filled_state_percent": {"O 2p": 96, "N 2p": 2, "P 3p": 1, "the rest": 1}, "shares_of_the_lowest_empty_state_percent": {"H 1s": 41, "C 2p": 5, "O 2p": 2, "N 2p": 1, "the rest": 51}}, "structure": {"cell": {"a": 6.08, "b": 7.492, "c": 9.93, "alpha": 91.7, "beta": 103.74, "gamma": 101.29}, "sites": [["C", "2i", 0.1262, 0.2568, 0.1908], ["C", "2i", 0.1742, 0.278, 0.3473], ["H", "2i", 0.0596, 0.7623, 0.8513], ["H", "2i", 0.0607, 0.1681, 0.3823], ["H", "2i", 0.1415, 0.407, 0.3834], ["H", "2i", 0.1484, 0.5249, 0.1458], ["H", "2i", 0.2172, 0.8066, 0.3596], ["H", "2i", 0.1856, 0.1403, 0.1555], ["H", "2i", 0.2189, 0.4017, 0.028], ["H", "2i", 0.4085, 0.4692, 0.1854], ["H", "2i", 0.41, 0.8242, -0.013], ["H", "2i", 0.4354, 0.289, 0.5239], ["H", "2i", 0.4478, 0.1416, 0.3955], ["H", "2i", 0.4635, 0.6305, 0.6109], ["P", "2i", 0.1497, 0.3109, 0.724], ["P", "2i", 0.4588, 0.0608, 0.7963], ["O", "2i", 0.0826, 0.7377, 0.3932], ["O", "2i", 0.1125, 0.3927, 0.8539], ["O", "2i", 0.2058, 0.1103, 0.7543], ["O", "2i", 0.3368, 0.416, 0.6646], ["O", "2i", 0.3951, 0.7914, 0.0847], ["O", "2i", 0.4235, 0.8715, 0.8439], ["O", "2i", 0.4394, 0.9192, 0.3283], ["N", "2i", 0.237, 0.4227, 0.1348], ["N", "2i", 0.4171, 0.2695, 0.4183]], "relaxed_in": "r²SCAN+rVV10", "starting_structure": "a measured one from the Crystallography Open Database"}, "ground_state": {"method": "r²SCAN+rVV10", "program": "our DFT code", "energy_above_hull_meV_per_atom": 47, "magnetic_order": "none"}, "notes_on_the_results": {"notes": ["The rest of the states lies in shells that aren't named, such as most elements' outer s, or in no orbital, as between the atoms. At the conduction-band bottom it is so large that the named shells are a poor description."]}, "run_times": {"this_property": ["Our DFT code, r²SCAN+rVV10 single point with density of states (50 atoms, 60 k-points, 480-point k-mesh for the density of states): 1.7 min on 16 vCPUs (AMD EPYC)."]}}